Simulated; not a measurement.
{"formula": "MgIn2VF6", "space_group": "Fm-3m", "property": "band gap and magnetic moments under pressure", "method": {"name": "r²SCAN+U (U = 1 eV on V), from cells of slightly less and more volume with the shape and atoms relaxed, at 0 K", "program": "dft", "known_error": "In our tests of r²SCAN on nine mostly stiff crystals without moments, the gap's dE/d ln V was on average 1.0 eV from the measured one and its dE/dP 7 meV per GPa, though a soft crystal's error per GPa can be many times that, and those tests say nothing of a magnet's slopes."}, "notes": ["The remaining notes are on the crystal's structure and ground state.", "In our tests on five chlorides and bromides, the gap in r²SCAN with a U was up to 1.5 eV too narrow. We have tested no fluoride, whose gap may be several eV too narrow.", "r²SCAN+U can choose the wrong magnetic order, or give one to a crystal that really has none."], "caution": "The crystal's structure or ground state is in some doubt; see the notes after the results.", "values": {"gap_slope_with_pressure_meV_per_GPa": -12.8, "gap_slope_with_log_volume_eV": 1.01, "least_direct_gap_slope_with_log_volume_eV": 1.01, "log_moment_slope_with_log_volume": 0.01, "hydrostatic_bulk_modulus_GPa": 79.0}, "structure": {"cell": {"a": 8.254}, "sites": [["Mg", "4a", 0, 0, 0], ["In", "8c", 0.25, 0.25, 0.25], ["V", "4b", 0.5, 0.5, 0.5], ["F", "24e", 0.244, 0, 0]], "relaxed_in": "r²SCAN+U (U = 1 eV on V)", "starting_structure": "a calculated one from the Alexandria database"}, "ground_state": {"method": "r²SCAN+U", "program": "dft", "energy_above_hull_meV_per_atom": 76, "band_gap_eV": 1.76, "magnetic_order": "ferromagnetic", "kind_of_order_is_decided_in_this_method": false}, "notes_on_the_results": {"notes": ["With 2% less and more volume (steps of 0.02 in ln V), and the shape and atoms relaxed, in the same magnetic order, the pressure changes by +1.65 and −1.51 GPa, which is a bulk modulus of 79.0 GPa.", "The r²SCAN+U gap changes by −20 meV when squeezed and by +20 meV when stretched, so dE/d ln V is 1.01 eV and dE/dP is −12.8 meV per GPa.", "The gap stays direct, so the least direct gap has nearly the same slope.", "The integral of the spin density's size, which is 0.31 μB per atom, changes by −0.03% when squeezed and by +0.03% when stretched, so d ln m/d ln V is 0.01. The net moment doesn't change.", "The remaining notes are on the crystal's structure and ground state.", "The magnetic order is undecided, since the lowest states are too close to rank with confidence.", "The gap depends on the order: in r²SCAN+U and on the same k-points, another state, with opposed spins and no net moment, has a gap that is 0.07 eV wider."]}, "run_times": {"this_property": ["r²SCAN+U relaxation in a fixed cell, 3 runs (10 atoms, 7×7×7 k-mesh, spin-polarised): from 8 s to 10 s (both of those: 3 steps) on 16 vCPUs (AMD EPYC), summing to 28 s.", "r²SCAN+U single point with band energies, 3 runs (10 atoms, 7×7×7 k-mesh, bands at 23 k-points, spin-polarised): 10 to 11 s each on 4 vCPUs (AMD EPYC), summing to 32 s.", "Together these used 9.6 vCPU-minutes."]}}